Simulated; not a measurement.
{"formula": "Li2Mo2O5(SeO3)2", "space_group": "Pmn2_1", "property": "the band gap in LAK, TASK, mTASK or HLE17, semilocal stand-ins for a hybrid", "method": {"name": "a meta-GGA made for gaps, starting from the crystal as relaxed in r²SCAN", "program": "VASP 6.6.1", "settings": {"functional": "LAK"}, "run_in": "LAK", "in_general": "Each meta-GGA is self-consistent on the ground state's structure and magnetic order, without spin–orbit coupling. Against measured gaps, our mean signed errors for s–p semiconductors and for insulators over 4.5 eV were: TASK +0.1 and −0.5 eV, mTASK +0.4 and +0.5, LAK −0.2 and −2.4, HLE17 −0.3 and −1.7, and r²SCAN −0.6 and −2.5. All were low for oxides with empty d shells, and TASK averaged −0.7 in oxides and fluorides. VASP gives the levels, and our own scripts find the band edges. Any check in GPAW calls Libxc through a wrapper of our own for LAK and HLE17, and makes some of its PAW files afresh."}, "values": {"band_gap_in_LAK_in_eV": 2.72, "excess_of_the_least_direct_gap_over_the_band_gap_in_LAK_in_eV": 0.03}, "structure": {"cell": {"a": 8.288, "b": 16.69, "c": 19.266}, "sites": [["Li", "2a", 0, 0.0037, 0], ["Li", "2a", 0, 0.015, 0.4855], ["Li", "2a", 0, 0.4933, 0.2531], ["Li", "2a", 0, 0.4986, 0.732], ["Li", "4b", 0.2256, 0.3391, 0.4943], ["Li", "4b", 0.2266, 0.1652, 0.2415], ["Li", "4b", 0.2319, 0.6729, 0.4866], ["Li", "4b", 0.2318, 0.8369, 0.245], ["Mo", "4b", 0.2017, 0.8621, 0.5709], ["Mo", "4b", 0.2029, 0.8431, 0.0628], ["Mo", "4b", 0.204, 0.0017, 0.8456], ["Mo", "4b", 0.2047, 0.6481, 0.8163], ["Mo", "4b", 0.2065, 0.489, 0.0949], ["Mo", "4b", 0.2073, 0.3504, 0.813], ["Se", "2a", 0, 0.0103, 0.2221], ["Se", "2a", 0, 0.1718, 0.8798], ["Se", "2a", 0, 0.2364, 0.3898], ["Se", "2a", 0, 0.2633, 0.6381], ["Se", "2a", 0, 0.2664, 0.1146], ["Se", "2a", 0, 0.4649, 0.9268], ["Se", "2a", 0, 0.5189, 0.4684], ["Se", "2a", 0, 0.6575, 0.1242], ["Se", "2a", 0, 0.7057, 0.6758], ["Se", "2a", 0, 0.7813, 0.3683], ["Se", "2a", 0, 0.7994, 0.9196], ["Se", "2a", 0, 0.9838, 0.678], ["O", "2a", 0, 0.0048, 0.7649], ["O", "2a", 0, 0.0069, 0.8964], ["O", "2a", 0, 0.1029, 0.2505], ["O", "2a", 0, 0.1818, 0.6839], ["O", "2a", 0, 0.2676, 0.8486], ["O", "2a", 0, 0.274, 0.0308], ["O", "2a", 0, 0.3121, 0.4442], ["O", "2a", 0, 0.4009, 0.7913], ["O", "2a", 0, 0.4798, 0.0143], ["O", "2a", 0, 0.4917, 0.1433], ["O", "2a", 0, 0.5999, 0.7867], ["O", "2a", 0, 0.6135, 0.4907], ["O", "2a", 0, 0.7253, 0.8592], ["O", "2a", 0, 0.7526, 0.0929], ["O", "2a", 0, 0.7873, 0.6228], ["O", "2a", 0, 0.8029, 0.2856], ["O", "2a", 0, 0.891, 0.0327], ["O", "2a", 0, 0.916, 0.5505], ["O", "4b", 0.155, 0.1961, 0.1338], ["O", "4b", 0.1552, 0.2491, 0.5757], ["O", "4b", 0.1558, 0.2573, 0.3307], ["O", "4b", 0.1566, 0.7285, 0.7302], ["O", "4b", 0.1564, 0.4748, 0.5171], ["O", "4b", 0.1558, 0.6152, 0.0787], ["O", "4b", 0.1578, 0.9637, 0.2683], ["O", "4b", 0.1596, 0.4004, 0.9177], ["O", "4b", 0.159, 0.7116, 0.378], ["O", "4b", 0.1603, 0.1322, 0.8352], ["O", "4b", 0.1624, 0.9196, 0.6726], ["O", "4b", 0.1628, 0.7711, 0.9695], ["O", "4b", 0.1685, 0.9847, 0.4139], ["O", "4b", 0.168, 0.0906, 0.5249], ["O", "4b", 0.1693, 0.4108, 0.2687], ["O", "4b", 0.1698, 0.066, 0.0406], ["O", "4b", 0.1689, 0.5718, 0.2926], ["O", "4b", 0.1721, 0.4924, 0.6647], ["O", "4b", 0.1987, 0.8716, 0.1483], ["O", "4b", 0.2004, 0.7904, 0.5071], ["O", "4b", 0.2163, 0.9012, 0.8287], ["O", "4b", 0.222, 0.6112, 0.899], ["O", "4b", 0.2351, 0.2868, 0.7438], ["O", "4b", 0.2371, 0.3885, 0.08]], "relaxed_in": "r²SCAN", "starting_structure": "a measured one from the Crystallography Open Database"}, "notes_on_the_results": {"notes": ["Band gap in LAK, by VASP, on the structure that r²SCAN gave: 2.72 eV, indirect, from Γ to the zone-boundary point k = (0.5, 0.5, 0). The least direct gap is 2.75 eV, at the zone-boundary point k = (0.5, 0.5, 0). Here k is in the reciprocal axes of the conventional cell.", "Band gap in r²SCAN itself, by our DFT code in the ground state: 2.68 eV, indirect, from Γ to the zone-boundary point k = (0.5, 0.5, 0)."]}, "run_times": {"this_calculation": ["VASP, LAK ground state and band-edge search (204 atoms, 4 k-points): 7.5 h on 60 vCPUs (AMD EPYC)."]}}